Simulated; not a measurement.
{"formula": "MgZn3O4", "space_group": "Pmn2_1", "property": "point defect", "of": {"defect": "Al on Zn's site", "site": ["Zn", "2a", 0, 0.8307, 0.4997]}, "method": {"name": "HSE06 supercell at one k-point, with the atoms held where r²SCAN left them after a search in PBEsol, and corrected for its size", "program": "VASP 6.6.1, with our DFT code for the band gap and the permittivities, and pydefect 0.10.1 for the correction", "known_error": "Twenty donors' levels were 0.13 eV from measured ones on average, but the eight deeper than 0.1 eV were 0.3 off and the worst 1.2."}, "notes": ["Charges from +1 to −1 were calculated, in a supercell of 64 atoms whose images lie 10.0 Å apart. There, at one mean-value k-point, away from Γ, VASP relaxed nine defect structures with PBEsol, and then, with r²SCAN, the best at each charge that the defect held. A relaxation stops, often at its first step in the second functional, once it is predicted to gain under 4 meV more in the first or 8 meV in the second, and that gain is counted. One that runs out of steps may have up to 50 meV left. The size correction (after Kumagai and Oba) uses a static permittivity of 7.6 to 8.5 by axis. Of two sites it is on the one that is lowest at a charge of +1, by 0.00 eV in PBEsol. Its other charges were started only there, and on another site its levels may differ.", "Only the nearest neighbours are listed, so longer bonds may be left out.", "The remaining notes are on the crystal's structure and ground state.", "The gap of an oxide of Zn, Cd, In or tetravalent Sn in r²SCAN is often half the real one."], "caution": "Some of these results are doubtful; see the notes after them.", "structure": {"cell": {"a": 6.486, "b": 5.617, "c": 5.187}, "sites": [["Mg", "2a", 0, 0.1659, 0], ["Zn", "2a", 0, 0.8307, 0.4997], ["Zn", "4b", 0.2499, 0.3342, 0.5], ["O", "2a", 0, 0.1657, 0.6195], ["O", "2a", 0, 0.8339, 0.1175], ["O", "4b", 0.2487, 0.3326, 0.1178]], "relaxed_in": "r²SCAN", "starting_structure": "a calculated one from the Alexandria database"}, "values": {"host_band_gap_eV": 3.2, "stable_charges": [1, 0], "transition_levels": [{"charges": "+1/0", "above_valence_band_eV": 3.15, "below_conduction_band_eV": 0.06, "kind": "shallow donor"}]}, "ground_state": {"method": "r²SCAN", "program": "our DFT code", "energy_above_hull_meV_per_atom": 24, "magnetic_order": "none"}, "notes_on_the_results": {"notes": ["VASP then ran HSE06 on two of the defect's structures and on the perfect cell, with the atoms held. Those are the states that were stable in r²SCAN or might become so, and the hybrid hasn't tested any other charge. The valence-band top is the perfect cell's highest level, moved by r²SCAN's step from its k-point to the true top, and the gap of 3.2 eV is HSE06's by our DFT code.", "As the Fermi level rises through the gap, the defect's charge goes from +1 to 0. (+1/0) is shallow: no deeper state of its electron was found, and a hydrogen-like model with a calculated band mass of 0.27 free-electron masses binds it by roughly 0.058 eV. No negative state was found to be stable in the gap.", "Counting from the valence-band top, the study from r²SCAN's energies, in the same gap, has (+1/0) shallow, about 0.058 eV from the conduction-band bottom by a hydrogen-like model.", "At a charge of +1, it has 4 O at 1.80 Å, where Zn had 4 O at 1.98 Å.", "In HSE06 some of the charge is in a band at a charge of 0, so that state is left out.", "At a charge of −1 the extra electrons spread widely from each of the search's usual starting structures that settled in PBEsol, whose conduction band lies too low. So four distorted starting structures were relaxed again at a k-point where that band lies 1.08 eV higher. None gave a settled structure with those electrons localised in the gap. A DX centre isn't ruled out.", "These further numbers aren't settled. A state at a charge of 0 isn't counted, since some of the charge is in a band. If it is counted, then by HSE06's own states, at +1 and 0, (+1/0) lies 0.36 eV inside the conduction band. The energy of so spread an electron depends on the cell. At its one k-point, the perfect crystal's lowest empty level lies 0.85 eV above the conduction-band bottom, and the electron gains up to 0.17 eV by exchange with itself.", "A shallow level's depth isn't the hybrid's own, since the model takes its mass and permittivity from the study in r²SCAN. HSE06 often makes so wide a gap too narrow, by a few tenths of an eV or, in the widest, by over 2 eV, so levels may lie further from one edge or both than is given, and one just inside the true gap may be missed."]}, "run_times": {"this_property": ["Our DFT code, r²SCAN single point (16 atoms, 48 k-points): 11 s on 4 vCPUs (AMD EPYC).", "Our DFT code, HSE06 single point with band energies (16 atoms, 54 k-points, bands at 1 k-point): 48 s on 16 vCPUs (AMD EPYC).", "Our DFT code, r²SCAN single point with band energies (16 atoms, 108 k-points, bands at 4 k-points): 14 s on 4 vCPUs (AMD EPYC).", "Our DFT code, r²SCAN DFPT Γ-point phonons, permittivity and Born charges with their ground state (16 atoms, 96 k-points, further k-points of its own for the field's response): 77 s on 16 vCPUs (AMD EPYC).", "pydefect, finite-size charge corrections, 9 runs: 2 to 3 s each on 4 vCPUs (AMD EPYC), summing to 20 s.", "Its runs, timed or not, include those on the perfect crystal, and the semilocal search for the defect's structures."]}}